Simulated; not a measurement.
{"formula": "Na3In3HfS8", "space_group": "R-3m", "property": "Bader charges", "method": {"name": "r²SCAN, with Bader's analysis of the density", "program": "our DFT code", "known_error": "In our tests on over 100 crystals, our DFT code's and VASP's mean charges of an element differed by 0.01 e in the median, and by about 0.3 e at most, in perchlorates, where our DFT code's match a calculation with all the electrons."}, "notes": ["Sites are numbered by element in the order of the structure's list, and are given only where an element's atoms differ by 0.05 e or more.", "A Bader charge is not an oxidation state: in a salt it's usually smaller, and in an alloy it also counts how the atoms share the space.", "Our own script averages the atoms' charges, and gives any maximum of the density on a bond between two like atoms of a non-metal or metalloid to those atoms.", "The values leave out spin–orbit coupling.", "The remaining notes are on the crystal's structure and ground state.", "The gap in r²SCAN is typically 20 to 30% too narrow, by our tests."], "structure": {"cell": {"a": 7.567, "c": 20.177}, "sites": [["Na", "9d", 0.5, 0, 0.5], ["In", "9e", 0.5, 0, 0], ["Hf", "3a", 0, 0, 0], ["S", "6c", 0, 0, 0.2621], ["S", "18h", 0.1618, 0.8382, 0.0723]], "relaxed_in": "r²SCAN", "starting_structure": "a calculated one from the Alexandria database"}, "values": {"mean_charges_e": {"Na": 0.87, "In": 1.48, "Hf": 2.31, "S": -1.17}, "charges_of_unlike_sites_e": {"S1": -1.12, "S2": -1.18}, "mean_basin_volumes_Å3": {"Na": 9.4, "In": 14.9, "Hf": 12.2, "S": 30.8}}, "ground_state": {"method": "r²SCAN", "program": "our DFT code", "energy_above_hull_meV_per_atom": 19, "magnetic_order": "none"}, "run_times": {"this_property": ["Our DFT code, r²SCAN single point with Bader charges (15 atoms, 5×5×5 k-mesh): 15 s on 4 vCPUs (Intel Xeon)."]}}